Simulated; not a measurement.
{"formula": "Mn2Pd2Au", "space_group": "C2/m", "property": "electric field gradients and quadrupole couplings", "method": {"name": "r²SCAN", "program": "our DFT code", "known_error": "These runs use our DFT code's usual PAW data, as the ground state did."}, "notes": ["The gradients are for atoms at rest. Vzz is the tensor's principal value of largest size. A coupling is the size of eQVzz/h, for the isotope's tabulated quadrupole moment Q (Stone, IAEA, INDC(NDS)-0833, 2021).", "Spin–orbit coupling is left out, which can move the gradients at and beside Au. In our tests it moved some heavy elements' by next to nothing, and Bi's in Bi₂Se₃ by over half.", "The gradients are those of the magnetic state, whose order, uneven filling of the orbitals or slight distortion can give a site a gradient or an asymmetry that the structure's symmetry forbids. Where it makes a site's atoms differ, the largest is given. An NQR line leaves out the hyperfine field of that order, which would split it.", "The remaining notes are on the crystal's structure and ground state.", "r²SCAN can give a metal moments that are too large, or that the real one lacks, and can choose the wrong order.", "r²SCAN's large moments on Mn made several metals' volumes over 5% too large in our tests."], "caution": "Some of these results are doubtful; see the notes after them.", "values": {"sites": {"Mn": {"Vzz_1e21_V_per_m2": 0.67, "asymmetry": 0.41, "isotope": "55Mn", "quadrupole_coupling_size_MHz": 5.36, "highest_NQR_line_MHz": 1.56}, "Pd": {"Vzz_1e21_V_per_m2": -1.72, "asymmetry": 0.36, "isotope": "105Pd", "quadrupole_coupling_size_MHz": 27.4, "highest_NQR_line_MHz": 8.03}, "Au": {"Vzz_1e21_V_per_m2": -12.4, "asymmetry": 0.96, "Vzz_axis": "at 80° to its shortest bond (to Mn)", "isotope": "197Au", "quadrupole_coupling_size_MHz": 163, "highest_NQR_line_MHz": 93.4}}}, "structure": {"cell": {"a": 8.713, "b": 3.91, "c": 6.124, "beta": 132.63}, "sites": [["Mn", "4i", 0.4095, 0, 0.2108], ["Pd", "4i", 0.2005, 0, 0.612], ["Au", "2a", 0, 0, 0]], "relaxed_in": "r²SCAN", "starting_structure": "a calculated one from the Alexandria database"}, "ground_state": {"method": "r²SCAN", "program": "our DFT code", "energy_above_hull_meV_per_atom": 50, "magnetic_order": "antiferromagnetic"}, "notes_on_the_results": {"notes": ["By Löwdin's projections in our DFT code, Au's d orbitals hold 9.70 electrons, and dxy + dx²−y² − (dxz + dyz)/2 − dz² is −0.02, with z along the axis of Vzz. These counts move charge from anions to cations, so they compare only between sites with like neighbours, and to about 0.03 electron. A positive imbalance makes Vzz more positive, but uneven p orbitals, which aren't counted, often outweigh it.", "The gradient at Pd is what is left of large parts that cancel. In our repeats of gradients over 0.3 × 10²¹ V/m² that passed our other checks, our DFT code's and VASP's sizes differed by over a quarter at 3 of 36 sites of Pd.", "The gradient at Au is less sure than the known error says. Those of linear gold(I) were 11 to 38% too small, and those of square-planar gold(III) up to 1.9 mm/s off, most of all where the measured one is near zero.", "At Mn and Pd, a coarser mesh of k-points may change the gradient by up to a quarter, or by 0.04 × 10²¹ V/m² where it is small.", "Where the asymmetry is near 1, Vzz's sign and axis say little."]}, "run_times": {"this_property": ["Our DFT code, r²SCAN single point with electric field gradients (10 atoms, 2,700 k-points, spin-polarised): 3.4 min on 16 vCPUs (Intel Xeon).", "Our DFT code, r²SCAN single point with electric field gradients on a coarser k-mesh as a check (10 atoms, 1,296 k-points, spin-polarised): 46 s on 16 vCPUs (Intel Xeon).", "Our DFT code, r²SCAN single point (10 atoms, 648 k-points, spin-polarised): 39 s on 16 vCPUs (AMD EPYC).", "Together these used 76 vCPU-minutes."]}}